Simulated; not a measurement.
{"formula": "YMgRu", "space_group": "P2_1/c", "property": "optical response and colour of a metal", "method": {"name": "r²SCAN", "program": "dft", "known_error": "In our tests on 21 metals, its reflectance near 633 nm missed the measured one by 4 percentage points in the median, but by 19 to 28 in copper, TiN and AuAl₂, and in an earlier test by 38 in VN."}, "notes": ["The spectrum is that of independent particles, without local fields or spin–orbit coupling. The free electrons' damping isn't calculated, but taken as 0.1 eV. The transitions between bands are smeared by 0.1 eV, and their lifetimes, which would smooth peaks and dips, are left out.", "A reflectance is a flat surface's at normal incidence, and the colour is that of its mirror reflection in daylight. They and ε are means over polarisations. The film is free-standing and has that mean ε, and the sunlight is AM1.5G. The sphere is far smaller than the wavelength, and a value for a range is a mean over photon energy.", "The lowest plasmon is taken as the first energy at which ε₁ rises through zero with an ε₂ under 2, or under 5 if that zero is sharp. The strongest peak of energy loss can lie far higher. Over 8 eV ε₁ often grazes zero, so the plasmon can be many eV wide, and another zero could have counted. Its energy hasn't been tested against measurement."], "values": {"unscreened_plasma_energy_of_free_electrons_eV": 2.28, "least_unscreened_plasma_energy_over_polarisations_eV": 2.14, "polarisation_of_plasmon_and_onset": "none, as they are those of the mean ε", "lowest_plasmon_eV": 11.91, "interband_onset_eV": null, "reflectance_percent": {"450 nm": 56, "550 nm": 55, "633 nm": 58, "650 nm": 58}, "permittivity_at_633_nm": {"ε1": -1.4, "ε2": 24}, "interband_ε2": {"0.5 eV": 63, "0.75 eV": 38, "1 eV": 35, "1.25 eV": 29, "1.5 eV": 28, "2 eV": 23, "3 eV": 14, "5 eV": 5.1}, "plasmonic_quality_−ε1/ε2_at_633_nm": 0.06, "colour_CIELAB": {"L*": 80, "a*": 1, "b*": 0, "C*": 1}, "sunlight_absorbed_by_an_opaque_piece_percent": 42, "daylight_through_a_10_nm_film_percent": 21, "width_of_hyperbolic_range_eV": 0.0, "absorption_of_a_small_sphere_in_water_um2_per_um3": {"400 to 700 nm": 15, "700 to 1350 nm": 4.5}, "mean_interband_ε2_from_800_to_2500_nm": 36}, "structure": {"cell": {"a": 6.387, "b": 5.553, "c": 7.922, "beta": 112.21}, "sites": [["Y", "4e", 0.1584, 0.1022, 0.3685], ["Mg", "4e", 0.4182, 0.6015, 0.3052], ["Ru", "4e", 0.1656, 0.6145, 0.5185]], "relaxed_in": "r²SCAN", "starting_structure": "a calculated one from the Alexandria database"}, "ground_state": {"method": "r²SCAN", "program": "dft", "energy_above_hull_meV_per_atom": 36, "magnetic_order": "none"}, "notes_on_the_results": {"notes": ["The free electrons' plasma energy is 2.28 eV (2.4 at 9° from a, 2.3 along b and 2.1 nearly perpendicular to the ab plane). The mean ε₁ first rises through zero at 0.33 eV, but with an ε₂ of 92 that is too damped to count as a plasmon. The lowest zero that is sharp, or has little loss, is the plasmon at 11.91 eV.", "The mean ε₂ of the transitions between bands is already over 1 at 0.3 eV, the lowest energy that is looked at, so no onset is given. A clear window, in which it stays under 1 just above the plasmon, is looked for only where the plasmon lies under 5 eV.", "At 633 nm, by axis, ε is −5.6 + 24i at 10° from a, 0.18 + 26i nearly perpendicular to the ab plane and 1.2 + 23i along b. Depending on the polarisation, the reflectance runs from 55 to 60%, a contrast of 4 points by the unrounded values.", "The absorption of a small sphere of it in water has no strong, clear peak between 0.5 and 5 eV, but rises to 102 μm² per μm³ by 5 eV. The sphere's plasmon needs ε₁ near −3.5 and a small ε₂.", "From 0.99 eV to 2.50 eV, ε₁ is negative for one polarisation and positive for another, and that is the widest of several such stretches. But to count as hyperbolic it has to be larger in size than ε₂ in both, and no such range is 0.05 eV wide. Within that stretch it comes nearest at 1.78 eV, where ε is −3.6 + 24i perpendicular to the bc plane and 3.6 + 25i along b."]}, "run_times": {"this_property": ["r²SCAN single point with independent-particle optics (12 atoms, 216 k-points, 108-point k-mesh for the optics, 190 bands, k·p interpolation between the k-points): 64 s on 16 vCPUs (Intel Xeon)."]}}